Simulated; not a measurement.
{"formula": "LaMnAuGe2", "space_group": "I-4m2", "property": "Bader charges", "method": {"name": "r²SCAN, with Bader's analysis of the density", "program": "our DFT code", "known_error": "In our tests on over 100 crystals, our DFT code's and VASP's mean charges of an element differed by 0.01 e in the median, and by about 0.3 e at most, in perchlorates, where our DFT code's match a calculation with all the electrons."}, "notes": ["A Bader charge is not an oxidation state: in a salt it's usually smaller, and in an alloy it also counts how the atoms share the space.", "Our own script averages the atoms' charges, and gives any maximum of the density on a bond between two like atoms of a non-metal or metalloid to those atoms.", "Electrons between the atoms, as in an electride, count as an atom's unless the density has a maximum there.", "The values leave out spin–orbit coupling.", "The remaining notes are on the crystal's structure and ground state.", "r²SCAN can give a metal moments that are too large, or that the real one lacks, and can choose the wrong order."], "structure": {"cell": {"a": 4.323, "c": 10.867}, "sites": [["La", "2a", 0, 0, 0], ["Mn", "2c", 0, 0.5, 0.25], ["Au", "2d", 0, 0.5, 0.75], ["Ge", "4e", 0, 0, 0.384]], "relaxed_in": "r²SCAN", "starting_structure": "a calculated one from the Open Quantum Materials Database"}, "values": {"mean_charges_e": {"La": 1.54, "Mn": 0.65, "Au": -0.94, "Ge": -0.62}, "mean_basin_volumes_Å3": {"La": 22.4, "Mn": 14.0, "Au": 23.7, "Ge": 20.7}}, "ground_state": {"method": "r²SCAN", "program": "our DFT code", "energy_above_hull_meV_per_atom": 0, "magnetic_order": "ferromagnetic"}, "run_times": {"this_property": ["Our DFT code, r²SCAN single point with Bader charges (5 atoms, 864 k-points, spin-polarised): 78 s on 4 vCPUs (AMD EPYC)."]}}